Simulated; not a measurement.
{"formula": "ZnGa2TeSe3", "space_group": "P1", "property": "spin–orbit splittings at the band edges", "method": {"name": "r²SCAN with spin–orbit coupling", "program": "dft", "known_error": "In our tests on 11 semiconductors with no atom heavier than tellurium, r²SCAN's split-off energies were typically 5% under the measured ones (in Carrier and Wei, arXiv:cond-mat/0403409), while its gaps are usually too narrow, and its spin splittings have had only one test against measurement (Sakano et al., arXiv:1205.3005)."}, "notes": ["The bands, and so the gap, were made self-consistent with spin–orbit coupling, with no atom moved.", "The remaining notes are on the crystal's structure and ground state.", "The gap in r²SCAN+rVV10 is typically 20 to 30% too narrow, by our tests.", "With spin–orbit coupling a gap in r²SCAN+rVV10 is usually too narrow, so it needn't be nearer the real one than the gap without."], "structure": {"cell": {"a": 5.637, "b": 5.667, "c": 6.764, "alpha": 113.46, "beta": 113.7, "gamma": 91.03}, "sites": [["Zn", "1a", 0, 0, 0], ["Ga", "1a", 0.5183, 0.486, 0.0026], ["Ga", "1a", 0.7764, 0.2599, 0.5149], ["Te", "1a", 0.3804, 0.8599, 0.284], ["Se", "1a", 0.1441, 0.1124, 0.7433], ["Se", "1a", 0.6214, 0.6186, 0.7418], ["Se", "1a", 0.9036, 0.3896, 0.2647]], "relaxed_in": "r²SCAN+rVV10", "starting_structure": "a calculated one from the Open Quantum Materials Database"}, "values": {"r²SCAN_gap_without_the_coupling_eV": 1.76, "r²SCAN_gap_with_the_coupling_eV": 1.66, "valence_top_at": "Γ", "conduction_bottom_at": "Γ", "valence_split_off_energy_eV": 0.52, "valence_spin_splitting_meV": 0, "valence_spin_splitting_coefficient_α_eV_Å": 0.12, "conduction_spin_splitting_meV": 0, "conduction_spin_splitting_coefficient_α_eV_Å": 0.2}, "ground_state": {"method": "r²SCAN+rVV10", "program": "dft", "energy_above_hull_meV_per_atom": 13, "magnetic_order": "none"}, "notes_on_the_results": {"notes": ["Without the coupling, the valence edge at Γ has three levels within 293 meV. With it, the second pair of levels there lies 211 meV lower than the first, and the third 663 meV lower. That fits one threefold level which the crystal field has split, with a split-off energy of 518 meV, though the levels' orbitals weren't examined.", "Without the coupling, the conduction edge isn't a threefold level that lies clear of the other bands, so it gets no split-off energy.", "Spins at the valence edge: the band's two branches lie within 1 meV of each other. Near Γ they part by 2αk, with a linear coefficient α of 0.12 eV Å roughly along [2 1 0], 0.06 roughly along [1 1 3], and next to nothing at right angles to both. The spins mix Rashba's pattern with Dresselhaus's. Their component along any one axis makes up at most 84% of their squared length, with each direction of k weighted by its splitting squared. But the spin–orbit field that splits the branches keeps less to one axis than the spins do, since they follow it more fully along some axes than along others. The field's share, which is the largest α² over the sum of α² along α's three principal axes, is 80%, and counts as the overall share. Rashba's pattern makes up 65% of the spins' squared length, with the same weights.", "Spins at the conduction edge: the band's two branches lie within 1 meV of each other. Near Γ they part by 2αk, with a linear coefficient α of 0.20 eV Å roughly along [1 −1 1], 0.10 roughly along [0 1 1], and next to nothing at right angles to both. The spins mix Rashba's pattern with a radial one. Their component along any one axis makes up at most 76% of their squared length, with each direction of k weighted by its splitting squared. Rashba's pattern makes up 79% of the spins' squared length, with the same weights."]}, "run_times": {"this_property": ["r²SCAN single point (7 atoms, 4×4×4 k-mesh): 12 s on 4 vCPUs (AMD EPYC).", "r²SCAN single point (7 atoms, 294 k-points): 17 s on 16 vCPUs (AMD EPYC).", "r²SCAN single point with band energies (7 atoms, 4×4×4 k-mesh, bands at 202 k-points): 16 s on 16 vCPUs (AMD EPYC).", "r²SCAN single point with band energies (7 atoms, 4×4×4 k-mesh, bands at 14 k-points): 15 s on 4 vCPUs (AMD EPYC).", "r²SCAN+SOC single point with band energies (7 atoms, 4×4×4 k-mesh, with a search for the band edges over many further k-points): 44 s on 16 vCPUs (AMD EPYC).", "Together these used 22 vCPU-minutes."]}}